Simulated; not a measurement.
{"formula": "RhInGa3", "space_group": "P1", "property": "plasma frequency and Fermi velocity", "method": {"name": "r²SCAN", "program": "The DFT code and BoltzTraP2 26.3.1", "known_error": "In our tests on 28 metals, its plasma frequencies missed the measured ones by 13% in the median and were mostly too high, most of all in the magnets Fe and FeSn, at 1.7 and 2.6 times the measured."}, "notes": ["BoltzTraP2 interpolated the bands from 1572 irreducible k-points. The sums over the Fermi surface are at 300 K, without spin–orbit coupling. The plasma frequency is Drude's, unscreened. All electrons are taken to have one mean free path λ, which isn't calculated. Correlations that make electrons heavier are left out."], "structure": {"cell": {"a": 5.785, "b": 6.38, "c": 6.683, "alpha": 116.09, "beta": 90.83, "gamma": 115.36}, "sites": [["Rh", "1a", 0, 0, 0], ["Rh", "1a", 0.1441, 0.2821, 0.5037], ["In", "1a", 0.3588, 0.118, 0.738], ["In", "1a", 0.5042, 0.4248, 0.2612], ["Ga", "1a", 0.0495, 0.6182, 0.7666], ["Ga", "1a", 0.2005, 0.8709, 0.2434], ["Ga", "1a", 0.5643, 0.6539, 0.7641], ["Ga", "1a", 0.681, 0.9233, 0.2533], ["Ga", "1a", 0.8402, 0.1203, 0.7352], ["Ga", "1a", 0.9866, 0.4313, 0.2542]], "relaxed_in": "r²SCAN", "starting_structure": "a calculated one from the Alexandria database"}, "values": {"plasma_frequency_eV": 3.93, "rms_fermi_velocity_1e5_m_per_s": 6.26, "resistivity_times_mean_free_path_1e-16_ohm_m2": 20.9, "lowest_plasma_frequency_eV": 2.72, "highest_plasma_frequency_eV": 4.93, "resistivity_times_mean_free_path_along_best_axis_1e-16_ohm_m2": 14.5, "resistivity_times_mean_free_path_along_worst_axis_1e-16_ohm_m2": 37.2}, "ground_state": {"method": "r²SCAN", "program": "dft", "energy_above_hull_meV_per_atom": 60, "magnetic_order": "none"}, "notes_on_the_results": {"notes": ["The plasma frequency is 4.93 eV at 3° from a, 3.84 at 16° from the normal to the ac plane and 2.72 at 14° from the normal to the ab plane, with a root mean square of 3.93. On their own k-mesh, these sums have 0.29 states per eV and atom at the Fermi level.", "The resistivity times λ is 14.5 × 10⁻¹⁶ Ω m² at 2° from a, 21.0 at 17° from the normal to the ac plane and 37.2 at 13° from the normal to the ab plane, with a harmonic mean of 20.9."]}, "run_times": {"this_property": ["r²SCAN single point with band energies, 5 runs (10 atoms, 252 k-points): from 24 s (bands at 320 k-points) to 94 s (bands at 1,572 k-points) on 16 vCPUs, summing to 3.5 min.", "BoltzTraP2, band interpolation and Boltzmann transport, 3 runs (10 atoms): from 5 s (5 bands, 197 irreducible k-points) to 15 s (6 bands, 1,572 irreducible k-points) on 4 vCPUs (AMD EPYC), summing to 28 s.", "Together these used 59 vCPU-minutes."]}}